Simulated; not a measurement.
{"formula": "Zr2Cu2Si2AsP", "space_group": "P4mm", "property": "surface energy and work function", "of": {"face": "(1 0 0)", "terminations": ["ZrCuSiAs, with ZrCuSiP at 1.81 Å beneath it as cut", "ZrCuSiP, with ZrCuSiAs at 1.81 Å beneath it as cut"]}, "method": {"name": "r²SCAN on a slab", "program": "dft", "known_error": "In our r²SCAN tests, work functions were 0.2 eV too low on average and up to 0.7 (37 faces of 16 crystals), and five elements' mean surface energies within 21% of measurement; compounds' are untested."}, "notes": ["The surface stress is rough: in our test on one face of a metal, it went from 0.8 to 1.9 N/m with the mesh and the thickness.", "The slab's two sides differ, so its energy and stress are their means, and any pair of numbers is in the order of the terminations.", "The slab is bare and stoichiometric. A learned potential (PET-OMat) chose its cut and starting positions, from which r²SCAN relaxed it, with its middle held. A reconstruction may have been missed, and no other thickness was tried."], "structure": {"cell": {"a": 3.614, "c": 9.618}, "sites": [["Zr", "1a", 0, 0, 0], ["Zr", "1b", 0.5, 0.5, 0.4495], ["Cu", "2c", 0.5, 0, 0.7365], ["Si", "2c", 0.5, 0, 0.2252], ["As", "1a", 0, 0, 0.555], ["P", "1b", 0.5, 0.5, 0.8995]], "relaxed_in": "r²SCAN", "starting_structure": "a calculated one from the Open Quantum Materials Database", "slab": {"atoms": 24, "thickness_A": 10.8, "surface_cell": {"a": 3.61, "b": 9.62, "gamma": 90.0}}}, "values": {"mean_surface_energy_J_per_m2": 1.84, "work_function_eV": [4.53, 4.46], "mean_tensile_surface_stress_averaged_over_directions_N_per_m": 1.2, "outer_atoms_move_out_from_slab_middle_A": [{"Zr": -0.22, "Cu": -0.16, "Si": -0.09, "As": 0.23}, {"Zr": -0.14, "Cu": -0.1, "Si": -0.07, "P": 0.04}]}, "ground_state": {"method": "r²SCAN", "program": "dft", "energy_above_hull_meV_per_atom": 45, "magnetic_order": "none"}, "notes_on_the_results": {"notes": ["The cut breaks 5.8 Cu–Cu (2.56 Å), 5.8 Si–Si (2.56 Å), 5.8 Zr–As (2.75 Å), 5.8 Zr–Cu (3.11 to 3.30 Å), 5.8 Zr–P (2.73 Å), 5.8 Zr–Si (2.81 to 2.82 Å), 5.8 Zr–Zr (3.61 Å), 2.9 Cu–As (2.51 Å) and 2.9 Cu–P (2.39 Å) bonds per nm², for the two new faces together."]}, "run_times": {"this_property": ["The learned potential PET-OMat, first guess at the structure, which DFT may not use (8 atoms): 9 s on 4 vCPUs (AMD EPYC).", "The learned potential PET-OMat, screening and relaxations of candidate slabs, 3 runs (at most 112 atoms): from 24 s (1 face) to 2.8 min (12 faces) on 16 vCPUs (AMD EPYC), summing to 4.2 min.", "r²SCAN relaxation in a fixed cell, 4 runs (cell with vacuum): from 19 s (16 atoms, 100 k-points, 5 steps) to 4.8 min (64 atoms, 20 k-points, 7 steps) on 16 vCPUs, summing to 6.8 min.", "r²SCAN single point, 4 runs: from 29 s (8 atoms, 1,575 k-points) to 2.0 min (8 atoms, 1,800 k-points) on 4 vCPUs (Intel Xeon), summing to 4.6 min.", "r²SCAN single point, 4 runs: from 39 s (24 atoms, 90 k-points, cell with vacuum) to 2.2 min (64 atoms, 48 k-points, cell with vacuum) on 16 vCPUs, summing to 4.7 min.", "Together these used 4.5 vCPU-hours.", "These runs were for 4 cuts of its faces together."]}}